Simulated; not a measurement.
{"formula": "InVO4", "space_group": "Cmcm", "property": "the paramagnet's gap, local moments and mass enhancement, from its d electrons' repulsion", "method": {"name": "DFT+DMFT, starting from the crystal as relaxed in r²SCAN", "program": "w2dynamics 1.1.5; Quantum ESPRESSO 7.5; TRIQS 4.0.2", "settings": {"double_counting": "following", "kelvin": 600, "anion_u": true}, "run_in": "r²SCAN+DMFT at 600 K", "by_quantity": ["band gap: r²SCAN+DMFT at 600 K, paramagnetic"], "in_general": "Dynamical mean-field theory solves open d shells' density–density repulsion by quantum Monte Carlo, without magnetic order, spin–orbit coupling or correlations between atoms. It starts from DFT, with a fixed U lowering anions' p levels. U is from linear response (±0.5 eV), and J 70% of the atom's. Gaps are mostly within 1 eV of measurement (Fe₂O₃'s is nearly doubled), γ within about threefold. Some Mott insulators stay metallic. Its bands are r²SCAN's, or PBEsol's if that loop fails, lets a d count run away or loses a high spin. In our tests its gaps on r²SCAN's and PBEsol's bands differed by up to about 0.8 eV, either way. On r²SCAN's its γ was lower in 9 of 10 metals, typically by 15%, and so further below measurement in 8. On r²SCAN's bands over a third of the high-spin oxides of Mn, Fe and Co didn't settle, and so got no values. On PBEsol's, the fluoride MnF₂'s gap is 2 to 4 eV too narrow. Quantum ESPRESSO gives the bands and U. TRIQS gives the orbitals and lattice sums, and w2dynamics the Monte Carlo, which TRIQS repeats. Our own scripts run the loop, fit the self-energy, and derive gaps, masses and γ.", "caveats": ["A broad band may give none, though it holds many states. The gap is found from a self-energy that is continued from imaginary frequencies, so gaps that differ by under about 0.4 eV may differ only by noise.", "Hund's coupling, the double counting and the use of a U on anions were chosen here to suit measured gaps, masses and heat capacities, perhaps including this crystal's."]}, "notes": ["DFT+DMFT of the paramagnet at 600 K, by w2dynamics and TRIQS on Quantum ESPRESSO's r²SCAN bands without spin (with a GGA's pseudopotentials). The p levels are lowered by a fixed U, from linear response in other compounds: 8 eV on O. The d shells have U from linear response in PBEsol and J at 70% of the free atom's: 5.4 and 0.64 eV for V."], "values": {"paramagnet's_state_by_DMFT_(insulator_semimetal_bad_metal_damped_metal_or_Fermi_liquid)": "insulator", "paramagnet's_gap_by_DMFT_in_eV": 4.2, "magnetic_ions'_share_of_the_states_at_the_poorer_edge_of_the_gap_by_DMFT_taken_as_0_if_there_is_no_gap_or_a_wide_band_sets_it_in_%": 0, "mass_enhancement_by_DMFT": null, "electronic_heat_capacity_coefficient_γ_by_DMFT_per_formula_unit_in_mJ/(mol_K²)": null, "paramagnet's_largest_lasting_local_moment_along_one_axis_by_DMFT_in_μB": 0, "largest_instantaneous_local_moment_along_one_axis_by_DMFT_in_μB": 1.46}, "structure": {"cell": {"a": 5.745, "b": 8.523, "c": 6.645}, "sites": [["In", "4a", 0, 0, 0], ["V", "4c", 0, 0.3599, 0.25], ["O", "8f", 0, 0.248, 0.0458], ["O", "8g", 0.2431, 0.9752, 0.25]], "relaxed_in": "r²SCAN", "starting_structure": "a measured one from the Crystallography Open Database"}, "notes_on_the_results": {"notes": ["The paramagnet is an insulator, with a gap of 4.2 eV, where the bands have a gap of 4.1 eV. In their nearest 0.5 eV, the main bodies of states are 2% V d on the filled side and 74% V d on the empty one.", "V's d shell holds 2.57 electrons with its share of the bonds (2.78 in the bands), and that number fluctuates by ±1.03. Electrons in each orbital, lowest level first (x lies along a, and z at right angles to a and b): e 0.44; e (dxz) 0.47; t₂ (dxy) 0.52; t₂ 0.55; t₂ (dyz) 0.59.", "V's moment is 1.46 μB at any instant, as a root mean square along one axis, and 0.00 μB of that lasts rather than being screened. Its d states peak at about −3.9, +2.4 and +4.0 eV from the middle of the gap. Peaks that lie over 1 eV away are rough, and may merge. A broad band may give none, though it holds many states. The gap is found from a self-energy that is continued from imaginary frequencies, so gaps that differ by under about 0.4 eV may differ only by noise."]}, "run_times": {"this_calculation": ["Quantum ESPRESSO, DFPT@PBEsol linear-response Hubbard U with its ground state (12 atoms, 1 perturbed atom, coarse k- and q-meshes): 3.3 min on 16 vCPUs (Intel Xeon)."]}}